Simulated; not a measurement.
{"formula": "Rb2CaUS4", "space_group": "P2/m", "property": "magnetic ground state among collinear orders", "method": {"name": "r²SCAN+rVV10", "program": "dft", "known_error": "On compounds of Ce, Yb and the actinides in our tests, it told rightly whether a magnet has a net moment or is an antiferromagnet in 29 of 41, and gave moments to 30 of 43 that have no magnetic order. Its competing phases and elements may have used any of our builds. Put on one zero, their energies agreed within 0.13 meV per atom in nine of ten, but about one magnetic run in fifty ended in another state."}, "notes": ["The moments are spins alone, and a site's is that within a sphere whose radius is about 0.4 of its atom's shortest bond.", "A label such as S1 counts that element's sites, in the structure's order.", "A partly filled 5f shell has several states in r²SCAN, and a calculation can end in one that is up to 0.1 eV per atom above the lowest, with another gap and another ranking of the magnetic orders.", "The moments on uranium are the spins alone, without the orbital moment, which opposes the spin and is usually as large or larger. The real moments on uranium, and their order, may be quite different, or they may vanish.", "r²SCAN puts the filled 5f levels of uranium too high and the empty ones too low, so the real gap may be much wider than r²SCAN's."], "caution": "Some of these results are doubtful; see the notes after them.", "values": {"magnetic_order": "ferromagnetic", "kind_of_order_is_decided_in_this_method": false, "net_moment_μB_per_formula_unit": 2.0, "magnetisation_T": 0.1, "site_moments_μB": {"U": 1.91, "S1": -0.05, "S2": -0.03}, "list_of_orders": [{"order": "spins opposed in none of the U–U pairs at 4.16 Å, none at 7.08 Å and all at 7.93 Å", "energy_meV_per_magnetic_atom": 0.0}, {"order": "parallel spins", "energy_meV_per_magnetic_atom": 0}, {"order": "spins opposed in none of the U–U pairs at 4.16 Å, all at 7.08 Å and all at 7.93 Å", "energy_meV_per_magnetic_atom": 0.1}, {"order": "spins opposed in none of the U–U pairs at 4.16 Å, all at 7.08 Å and none at 7.93 Å", "energy_meV_per_magnetic_atom": 5.1}, {"order": "spins opposed in all of the U–U pairs at 4.16 Å, none at 7.08 Å and all at 7.93 Å", "energy_meV_per_magnetic_atom": 13.8}]}, "structure": {"cell": {"a": 7.075, "b": 4.156, "c": 7.932, "beta": 107.4}, "sites": [["Rb", "1a", 0, 0, 0], ["Rb", "1e", 0.5, 0.5, 0], ["Ca", "1f", 0, 0.5, 0.5], ["U", "1g", 0.5, 0, 0.5], ["S", "2m", 0.2483, 0, 0.6934], ["S", "2n", 0.2786, 0.5, 0.3055]], "relaxed_in": "r²SCAN+rVV10", "starting_structure": "a calculated one from the Alexandria database"}, "ground_state": {"method": "r²SCAN+rVV10", "program": "dft", "energy_above_hull_meV_per_atom": 0}, "notes_on_the_results": {"notes": ["By their coarse meshes of k-points, the list's energies can be several meV off.", "The magnetic order is undecided, since the lowest states are too close to rank with confidence. One of them has opposed spins and no net moment, and the values are for another.", "This is the lowest state found from ten collinear starts. The list's distances and energies, per U, are from rougher runs with fewer k-points, on the structure relaxed from parallel spins. With the full k-points, and relaxed only where that promised a gain, the best other state lies within 0.1 meV per U of it. In the rougher runs, an opposed order at +0.1 meV per U has a gap in r²SCAN+rVV10 that is 0.10 eV wider than parallel spins'. The list leaves out further states, from +7.1 up.", "Its bands and formation energy have no values with spin–orbit coupling, since the further runs for that didn't find the crystal's gap again, even without the coupling.", "The sizes of their spin moments in μB with the coupling, and in brackets without it, are: U 1.79 (1.92), net 1.89 (2.00) per formula unit."]}}